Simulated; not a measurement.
{"formula": "Ce6Mg23Sb", "space_group": "Fm-3m", "property": "a calculation that gave no result", "of": {"calculation": "magnetocrystalline anisotropy", "settings": {"functional": "r2SCAN", "self-consistent": false}}, "method": {"name": "magnetocrystalline anisotropy, for the crystal as relaxed in r²SCAN", "program": "dft"}, "notes": ["The remaining notes are on the crystal's structure and ground state.", "r²SCAN leaves the 4f electron of trivalent Ce at the Fermi level, which can make an insulator a metal. A partly filled 4f shell has several states in r²SCAN, and a calculation can end in one that is up to 0.1 eV per atom above the lowest.", "r²SCAN can give a metal moments that are too large, or that the real one lacks, and can choose the wrong order."], "caution": "The crystal's structure or ground state is in some doubt; see the notes after the results.", "structure": {"cell": {"a": 14.627}, "sites": [["Ce", "24e", 0.284, 0, 0], ["Mg", "4a", 0, 0, 0], ["Mg", "24d", 0, 0.25, 0.25], ["Mg", "32f", 0.1232, 0.1232, 0.1232], ["Mg", "32f", 0.3291, 0.3291, 0.3291], ["Sb", "4b", 0.5, 0.5, 0.5]], "relaxed_in": "r²SCAN", "starting_structure": "a measured one from the Crystallography Open Database"}, "ground_state": {"method": "r²SCAN", "program": "dft", "energy_above_hull_meV_per_atom": 0, "magnetic_order": "ferrimagnetic", "kind_of_order_is_decided_in_this_method": false}, "notes_on_the_results": {"notes": ["The anisotropy is not settled, since the spins' response to spin–orbit coupling could not be solved.", "The remaining notes are on the crystal's structure and ground state.", "The magnetic order is undecided, since the lowest states are too close to rank with confidence.", "A further run with spin–orbit coupling ended with markedly other moments than the ground state's, which may or may not be the coupling's doing."]}, "run_times": {"this_calculation": ["r²SCAN single point with force-theorem magnetic anisotropy, stopped by an error (30 atoms, 4×4×4 k-mesh, spin-polarised): 4.1 min on 16 vCPUs (AMD EPYC)."]}}